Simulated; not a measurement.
{"formula": "TiCr2Mn3", "space_group": "P4/mmm", "property": "magnetic ordering temperature, exchange couplings and magnons", "method": {"name": "r²SCAN linear response, with a classical Monte Carlo", "program": "The DFT code and UppASD 6.0.2"}, "notes": ["The spins are turned slightly, with all the electrons free to relax, and the energy is mapped on E = −Σ J e·e over pairs of unit vectors, so a positive J favours parallel spins.", "In a ferrimagnet the Curie–Weiss temperature describes only the susceptibility far above the transition, and says little about the transition itself.", "The Curie–Weiss temperature is much rougher than an ordering temperature, and can have the wrong sign where couplings compete.", "A coupling's neighbours are the number of such pairs that an atom of its first site has, on average.", "An element's sites are numbered as they come in the structure.", "The remaining notes are on the crystal's structure and ground state.", "r²SCAN can give a metal moments that are too large, or that the real one lacks, and can choose the wrong order.", "r²SCAN's large moments on Cr or Mn made several metals' volumes over 5% too large in our tests."], "caution": "Some of these results are doubtful; see the notes after them.", "values": {"curie_temperature_K": 2090, "mean_field_temperature_K": 2710, "curie_weiss_temperature_K": -3230, "model_keeps_the_order": true, "magnon_bandwidth_meV": 649, "spin_wave_stiffness_meV_Å2": 3950, "exchange_stiffness_pJ_per_m": 48, "mean_spins_with_what_they_induce_μB": {"Cr": 2.96, "Mn1": 3.59, "Mn2": 2.46}, "chief_couplings": [{"pair": "Cr–Mn2", "distance_Å": 2.62, "neighbours": 4, "spins": "opposed", "J_meV": -99.5}, {"pair": "Cr–Mn2", "distance_Å": 5.0, "neighbours": 8, "spins": "opposed", "J_meV": -9.9}, {"pair": "Cr–Mn2", "distance_Å": 5.25, "neighbours": 4, "spins": "opposed", "J_meV": -6.0}, {"pair": "Cr–Mn1", "distance_Å": 2.62, "neighbours": 4, "spins": "opposed", "J_meV": -87.9}, {"pair": "Cr–Mn1", "distance_Å": 5.01, "neighbours": 8, "spins": "opposed", "J_meV": -8.6}, {"pair": "Cr–Cr", "distance_Å": 3.02, "neighbours": 4, "spins": "parallel", "J_meV": 5.2}, {"pair": "Mn1–Mn1", "distance_Å": 3.02, "neighbours": 4, "spins": "parallel", "J_meV": -43.3}, {"pair": "Mn2–Mn2", "distance_Å": 3.02, "neighbours": 4, "spins": "parallel", "J_meV": -13.8}, {"pair": "Mn2–Mn2", "distance_Å": 3.28, "neighbours": 1, "spins": "parallel", "J_meV": 44.8}, {"pair": "Mn1–Mn2", "distance_Å": 3.05, "neighbours": 2, "spins": "parallel", "J_meV": -20.5}, {"pair": "Mn1–Mn2", "distance_Å": 4.29, "neighbours": 8, "spins": "parallel", "J_meV": -10.9}]}, "structure": {"cell": {"a": 3.016, "c": 9.37}, "sites": [["Ti", "1a", 0, 0, 0], ["Cr", "2g", 0, 0, 0.3371], ["Mn", "1d", 0.5, 0.5, 0.5], ["Mn", "2h", 0.5, 0.5, 0.175]], "relaxed_in": "r²SCAN", "starting_structure": "a calculated one from the Alexandria database"}, "ground_state": {"method": "r²SCAN", "program": "dft", "energy_above_hull_meV_per_atom": null, "magnetic_order": "ferrimagnetic"}, "notes_on_the_results": {"notes": ["Its ordering temperature is far above any that has been measured, so it is probably much too high.", "In this calculation it is a metal. The moment on Ti (1.22 μB) counts as induced, and not as a spin. Induced moments are by Hirshfeld's partitioning.", "All of one atom's couplings add up to: Cr +921, Mn1 +500, Mn2 +511 meV. In such a sum each counts as positive where it favours this order. The model fades them out between 12 and 24 Å, and each sum is of the faded ones, though the chief couplings are given whole. In the model, parallel spins lie 729 meV per spin above this order, with the structure held.", "In the model this order is stable against every small turn, so no spiral, canting or other order lies lower.", "The magnons are from linear spin-wave theory without anisotropy. The higher magnons would be broadened by the electrons' spin flips.", "The response is on a k-mesh of 1,024 points, with a smearing of 0.1 eV.", "A metal's distant couplings converge slowly. In our test on 142 metals of up to 16 atoms, by the force theorem, a k-mesh 1.5 times as fine, with the couplings faded out by 36 Å, changed the mean-field temperature by a median 1%. It changed those stiffnesses and magnon speeds that we would give as values by a median 3%, and one in ten by over 14%, and it reversed the order's stability against small turns in 9 of the metals.", "The remaining notes are on the crystal's structure and ground state.", "The energy above the hull isn't given, since it didn't pass our checks."]}, "run_times": {"this_property": ["r²SCAN single point (6 atoms, 243 k-points, spin-polarised, light settings): 6 s on 4 vCPUs (AMD EPYC).", "r²SCAN single point with exchange couplings (6 atoms, 1,024 k-points, spin-polarised): 26 min on 4 vCPUs (Intel Xeon).", "UppASD, classical Heisenberg Monte Carlo temperature scan with the model's ground state and spin waves (5 spins and 8,474 couplings per cell, supercells of some thousands of spins): 11 min on 4 vCPUs (AMD EPYC).", "Together these used 2.5 vCPU-hours."]}}